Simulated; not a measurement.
{"material": "amorphous SiO₂/largely crystalline HfO₂ with an oxide layer of 50% Mo and 50% Zr", "family": "dipole layers between amorphous silica and largely crystalline hafnia", "design": {"dopant": "Zr", "codopant": "Mo", "share": 50}, "added_cations_1e14_per_cm2": {"Mo": 3.63, "Zr": 3.63}, "method": "Learned potentials made this structure. NEP89 quenched the two films, and PET-MAD relaxed them, and then, with every mass set to 25 u, melted the middle of the stack at 5000 K, held it at 3200 K for 4.5 ps, cooled it to 1400 K in 9 ps and then to 100 K, and relaxed it. r²SCAN at 500 eV (PAW, Γ point, dipole correction) then relaxed it for up to 12 steps, towards 0.12 eV/Å. Atoms tagged 0 stayed where the potentials put them, and those tagged 2 moved as one body. The undoped stacks' and crystalline oxides' values were calculated beforehand in the DFT code, with the same PAW files. A threshold shift is the vacuum step of a blank, which is the same stack with a layer of HfO₂, less this stack's.", "check_against_measurements": "This method missed its check: for six elements, differences between mean shifts were 0.32 V off, where 0.25 was allowed and predicting no change gives 0.44. That supports a large change's direction, and not its size. The other quantities are unchecked. No measured shift was compared for Mo. No measured shift was compared for Zr.", "limits": "There is no silicon channel, gate metal or fixed charge, and the layer was put at the interface by hand. The potentials have no explicit long-range electrostatics. PET-MAD's energies favour large dipoles more than r²SCAN's do, so it probably exaggerates differences between layers. The slab's free faces can set its gap. The melt's height is fixed by an assumed volume for each oxide, which the added thickness mostly repeats.", "note": "This is one small glass. Its step scatters from glass to glass by 0.6 to 1.2 V, depending on the layer, so only the mean of many is a prediction. A state's shares are as the DFT code divides it among the atoms, and another division would give other shares.", "zero_of_the_shifts": "The blank only adds HfO₂ to HfO₂, which should shift nothing, yet its vacuum step lies 0.26 ± 0.05 V from that of the stack with no layer, for an unknown cause. So the zero of these shifts is unsure by about that much, and those from the blank were mostly more negative than the measured ones. This layer's mean shift is negative from the blank and positive from the stack with no layer, so the calculation doesn't show which way it moves a threshold.", "threshold_shift_of_all_cells_V": {"mean": -0.153, "standard_error": 0.071, "cells": 123, "mean_from_the_stack_with_no_layer": 0.115}, "r2SCAN": {"vacuum_step_hafnia_less_silica_eV": -1.748, "slab_gap_eV": 2.428, "highest_filled_state_shares": {"Si": 0.0, "O": 0.95, "Hf": 0.03, "Mo": 0.01, "Zr": 0.01}, "lowest_empty_state_shares": {"Si": 0.01, "O": 0.4, "Hf": 0.01, "Mo": 0.57, "Zr": 0.01}, "threshold_shift_V": -0.03, "largest_force_left_eV_per_angstrom": 0.072, "dopants": {"Mo": {"effective_coordination_number": 4.19, "oxygen_bond_angstrom": 1.811, "share_of_its_oxygens_on_Si": 0.12, "share_of_its_oxygens_on_Hf": 0.38}, "Zr": {"effective_coordination_number": 4.63, "oxygen_bond_angstrom": 2.039, "share_of_its_oxygens_on_Si": 0.22, "share_of_its_oxygens_on_Hf": 0.39}}, "Si_O_Si_bridges": 45, "oxygens_on_one_Si": 6, "O_O_bonds": 0}, "structure_from_the_learned_potentials": {"cell_angstrom": [10.5, 10.5, 30.0], "elements": "Si O O Si O O O O O O O O O O Si O O O O Si O Si O Si O O O Si O O Si O Si Si O O O O O Si O O Si Si Si Si Si O O O O O O Si Si O O O Si Si Si Si O O O O O O Si Si O O O O O Hf O O Hf Hf O O O Hf Hf O Hf O Hf O O Hf O O O O O O O O O O Hf Hf O Hf O Hf Hf Hf O O Hf O O O O O O O O Hf O O O O O O Hf O O Hf O Hf Hf O Hf O Hf Hf Hf O O O O O O O O Mo O Zr Mo O Zr Mo O O O O O Zr O O O O O O O Zr Mo O", "tags": "0110000011001011011111110101001001100110111010111110011011000011000001101222211212122212221112222212212111211111211122111211212112221111222121221111111111111111111111111111", "positions_angstrom": [[5.218, 5.362, 7.973], [1.366, 6.065, 11.451], [8.225, 3.738, 9.378], [4.324, 3.213, 6.084], [1.137, 1.319, 5.9], [6.629, 0.207, 6.102], [0.399, 10.289, 8.054], [4.559, 6.758, 7.414], [2.629, 4.413, 9.894], [2.682, 1.262, 12.719], [2.836, 3.386, 5.442], [2.194, 7.564, 6.63], [0.778, 8.126, 9.942], [7.838, 1.337, 8.22], [1.648, 3.256, 9.323], [9.559, 6.061, 10.064], [4.456, 1.588, 6.213], [9.076, 9.38, 9.745], [6.365, 6.993, 11.638], [8.714, 10.198, 11.121], [5.482, 5.516, 9.538], [4.451, 9.77, 9.383], [3.69, 0.103, 10.53], [5.708, 2.818, 11.466], [0.028, 6.51, 5.482], [1.558, 9.054, 13.255], [10.154, 7.907, 7.635], [0.152, 6.954, 10.913], [5.563, 3.87, 5.208], [4.366, 4.037, 7.507], [2.536, 2.702, 13.604], [4.326, 9.26, 6.262], [7.028, 4.199, 5.91], [9.465, 4.76, 9.092], [9.984, 7.604, 12.226], [3.38, 8.829, 8.626], [7.637, 2.713, 6.118], [5.556, 8.83, 10.05], [4.154, 2.634, 11.155], [1.472, 2.885, 6.179], [3.962, 5.845, 11.659], [7.34, 9.559, 11.746], [6.028, 8.6, 11.584], [0.607, 7.782, 6.312], [2.585, 5.038, 11.408], [0.201, 0.11, 6.433], [10.458, 8.892, 13.135], [6.108, 4.357, 11.775], [9.841, 10.155, 12.279], [6.094, 2.062, 12.869], [5.513, 4.851, 19.148], [1.792, 2.91, 7.77], [9.182, 0.542, 6.121], [5.494, 5.732, 11.143], [7.87, 2.16, 9.592], [9.522, 5.233, 7.531], [6.369, 2.188, 10.169], [1.844, 1.913, 10.207], [10.381, 8.952, 8.867], [7.81, 1.194, 6.618], [5.103, 0.162, 6.654], [3.623, 8.076, 7.201], [0.164, 3.786, 9.527], [8.675, 1.282, 10.691], [5.194, 0.178, 8.262], [0.514, 9.245, 5.598], [6.644, 5.122, 7.205], [0.252, 3.848, 5.706], [9.777, 5.136, 5.944], [3.064, 1.439, 11.14], [2.298, 3.93, 12.549], [8.309, 4.967, 5.222], [0.257, 4.604, 21.104], [5.51, 8.52, 22.967], [5.512, 5.801, 22.783], [2.014, 7.055, 24.364], [2.013, 5.802, 22.783], [8.812, 2.278, 19.118], [9.166, 5.944, 20.784], [5.508, 1.8, 24.356], [7.272, 10.018, 21.003], [3.759, 0.507, 24.721], [3.897, 9.883, 21.046], [7.26, 9.638, 23.253], [0.261, 4.393, 23.27], [2.008, 3.275, 22.974], [4.076, 8.69, 19.312], [7.257, 2.947, 24.79], [9.007, 1.8, 24.359], [9.01, 3.278, 22.978], [1.147, 2.608, 14.431], [3.824, 3.418, 19.188], [7.232, 2.096, 21.032], [7.26, 8.202, 24.787], [2.004, 0.551, 22.769], [9.014, 5.806, 22.789], [9.007, 0.553, 22.77], [2.012, 8.522, 22.966], [8.599, 7.701, 20.184], [0.258, 2.946, 24.792], [5.509, 0.549, 22.769], [1.533, 5.818, 16.308], [3.76, 4.39, 23.263], [2.011, 0.631, 20.683], [1.288, 6.975, 18.796], [5.305, 6.068, 20.725], [3.762, 8.203, 24.785], [1.899, 5.901, 20.497], [7.262, 3.508, 19.486], [5.618, 0.028, 16.747], [5.884, 7.694, 19.693], [3.775, 4.623, 21.031], [5.511, 7.054, 24.365], [2.743, 1.746, 18.042], [3.548, 7.158, 20.643], [5.619, 2.28, 19.057], [7.257, 0.505, 24.726], [3.764, 5.758, 24.738], [3.812, 9.722, 17.478], [8.991, 4.81, 19.153], [3.628, 1.892, 20.6], [3.761, 9.638, 23.249], [7.233, 4.94, 21.102], [1.963, 4.278, 19.152], [7.261, 5.759, 24.743], [5.935, 1.908, 15.961], [9.011, 8.524, 22.975], [9.255, 8.157, 17.847], [9.035, 0.918, 20.66], [5.511, 3.274, 22.971], [0.268, 5.759, 24.746], [2.007, 1.8, 24.357], [7.359, 9.633, 16.986], [5.588, 0.885, 20.628], [7.516, 8.916, 19.013], [9.131, 10.154, 19.175], [0.262, 9.64, 23.251], [0.256, 0.505, 24.726], [9.013, 7.057, 24.371], [0.087, 8.492, 19.467], [7.26, 4.392, 23.268], [0.24, 9.932, 21.156], [3.758, 2.948, 24.787], [0.265, 8.203, 24.785], [5.775, 4.679, 15.064], [0.396, 0.494, 17.299], [6.114, 6.652, 17.052], [9.112, 0.899, 15.553], [7.15, 3.992, 17.381], [2.152, 0.261, 17.216], [3.162, 7.781, 15.254], [3.436, 9.317, 13.979], [6.016, 2.93, 14.529], [0.5, 1.881, 20.287], [9.819, 2.62, 15.284], [5.746, 4.993, 16.959], [9.763, 8.771, 14.599], [4.122, 4.23, 17.242], [5.041, 9.947, 15.057], [10.331, 3.35, 16.984], [4.794, 8.892, 12.581], [0.024, 3.471, 18.94], [4.016, 2.885, 14.289], [0.363, 7.165, 21.032], [3.649, 7.124, 17.943], [7.809, 3.17, 14.524], [1.966, 9.717, 19.194], [1.162, 8.766, 16.811], [5.686, 10.119, 18.966], [9.502, 9.551, 16.377], [2.259, 7.257, 16.784], [2.529, 0.329, 15.507]]}, "structure_after_r2SCAN": {"cell_angstrom": [10.5, 10.5, 30.0], "elements": "Si O O Si O O O O O O O O O O Si O O O O Si O Si O Si O O O Si O O Si O Si Si O O O O O Si O O Si Si Si Si Si O O O O O O Si Si O O O Si Si Si Si O O O O O O Si Si O O O O O Hf O O Hf Hf O O O Hf Hf O Hf O Hf O O Hf O O O O O O O O O O Hf Hf O Hf O Hf Hf Hf O O Hf O O O O O O O O Hf O O O O O O Hf O O Hf O Hf Hf O Hf O Hf Hf Hf O O O O O O O O Mo O Zr Mo O Zr Mo O O O O O Zr O O O O O O O Zr Mo O", "tags": "0110000011001011011111110101001001100110111010111110011011000011000001101222211212122212221112222212212111211111211122111211212112221111222121221111111111111111111111111111", "positions_angstrom": [[5.218, 5.362, 7.973], [1.365, 6.058, 11.422], [8.236, 3.748, 9.378], [4.324, 3.213, 6.084], [1.137, 1.319, 5.9], [6.629, 0.207, 6.102], [0.399, 10.289, 8.054], [4.559, 6.758, 7.414], [2.646, 4.421, 9.864], [2.726, 1.28, 12.709], [2.836, 3.386, 5.442], [2.194, 7.564, 6.63], [0.786, 8.14, 9.941], [7.838, 1.337, 8.22], [1.651, 3.264, 9.318], [9.557, 6.079, 10.062], [4.456, 1.588, 6.213], [9.071, 9.379, 9.731], [6.386, 6.992, 11.621], [8.727, 10.21, 11.1], [5.499, 5.5, 9.538], [4.458, 9.765, 9.377], [3.696, 0.102, 10.524], [5.708, 2.818, 11.443], [0.028, 6.51, 5.482], [1.613, 9.097, 13.19], [10.154, 7.907, 7.635], [0.159, 6.964, 10.904], [5.563, 3.87, 5.208], [4.366, 4.037, 7.507], [2.584, 2.735, 13.574], [4.326, 9.26, 6.262], [7.028, 4.199, 5.91], [9.471, 4.772, 9.091], [10.02, 7.617, 12.231], [3.38, 8.829, 8.626], [7.637, 2.713, 6.118], [5.577, 8.835, 10.034], [4.159, 2.642, 11.116], [1.472, 2.885, 6.179], [3.967, 5.877, 11.627], [7.371, 9.557, 11.738], [6.061, 8.601, 11.564], [0.607, 7.782, 6.312], [2.6, 5.055, 11.373], [0.201, 0.11, 6.433], [10.514, 8.931, 13.094], [6.09, 4.357, 11.795], [9.885, 10.174, 12.225], [6.105, 2.041, 12.827], [5.634, 5.045, 19.035], [1.792, 2.91, 7.77], [9.182, 0.542, 6.121], [5.501, 5.737, 11.137], [7.875, 2.172, 9.58], [9.522, 5.233, 7.531], [6.371, 2.212, 10.14], [1.841, 1.923, 10.209], [10.381, 8.952, 8.867], [7.81, 1.194, 6.618], [5.103, 0.162, 6.654], [3.623, 8.076, 7.201], [0.174, 3.808, 9.533], [8.674, 1.294, 10.684], [5.194, 0.178, 8.262], [0.514, 9.245, 5.598], [6.644, 5.122, 7.205], [0.252, 3.848, 5.706], [9.777, 5.136, 5.944], [3.075, 1.445, 11.118], [2.333, 3.943, 12.508], [8.309, 4.967, 5.222], [0.385, 4.819, 21.022], [5.645, 8.754, 22.876], [5.646, 6.035, 22.691], [2.148, 7.289, 24.273], [2.147, 6.036, 22.691], [8.947, 2.488, 19.027], [9.29, 6.143, 20.69], [5.643, 2.034, 24.264], [7.391, 10.23, 20.92], [3.893, 0.741, 24.629], [4.016, 10.097, 20.955], [7.394, 9.872, 23.161], [0.395, 4.626, 23.179], [2.142, 3.509, 22.882], [4.199, 8.882, 19.244], [7.392, 3.181, 24.699], [9.142, 2.034, 24.267], [9.145, 3.512, 22.886], [1.206, 2.658, 14.408], [3.942, 3.612, 19.093], [7.365, 2.306, 20.928], [7.394, 8.436, 24.695], [2.138, 0.785, 22.678], [9.149, 6.04, 22.697], [9.142, 0.787, 22.678], [2.147, 8.756, 22.875], [8.715, 7.918, 20.162], [0.393, 3.18, 24.7], [5.643, 0.783, 22.677], [1.653, 5.962, 16.32], [3.895, 4.624, 23.171], [2.142, 0.856, 20.588], [1.427, 7.202, 18.738], [5.44, 6.25, 20.62], [3.896, 8.437, 24.694], [2.034, 6.106, 20.418], [7.39, 3.71, 19.376], [5.723, 0.131, 16.643], [6.004, 7.878, 19.592], [3.908, 4.834, 20.941], [5.646, 7.288, 24.274], [2.845, 1.905, 17.986], [3.683, 7.358, 20.566], [5.74, 2.483, 18.985], [7.392, 0.739, 24.634], [3.898, 5.992, 24.646], [3.906, 9.873, 17.397], [9.132, 5.02, 19.046], [3.756, 2.106, 20.524], [3.896, 9.872, 23.157], [7.361, 5.147, 21.002], [2.089, 4.488, 19.071], [7.396, 5.992, 24.651], [5.999, 2.028, 15.926], [9.146, 8.758, 22.883], [9.368, 8.32, 17.832], [9.169, 1.137, 20.562], [5.645, 3.508, 22.88], [0.403, 5.993, 24.654], [2.142, 2.034, 24.266], [7.46, 9.731, 16.911], [5.716, 1.092, 20.534], [7.634, 9.097, 18.956], [9.238, 10.368, 19.086], [0.397, 9.874, 23.159], [0.39, 0.739, 24.634], [9.148, 7.291, 24.28], [0.203, 8.701, 19.416], [7.395, 4.626, 23.176], [0.369, 10.157, 21.068], [3.893, 3.182, 24.695], [0.4, 8.437, 24.693], [5.846, 4.763, 14.941], [0.492, 0.69, 17.216], [6.16, 6.783, 16.888], [9.17, 1.01, 15.492], [7.277, 4.165, 17.276], [2.243, 0.421, 17.15], [3.225, 7.922, 15.207], [3.484, 9.443, 13.916], [6.063, 2.996, 14.447], [0.632, 2.094, 20.184], [9.863, 2.736, 15.208], [5.845, 5.116, 16.822], [9.839, 8.854, 14.567], [4.226, 4.361, 17.142], [5.126, 10.062, 14.963], [10.408, 3.511, 16.88], [4.831, 8.913, 12.552], [0.153, 3.675, 18.817], [4.063, 2.936, 14.246], [0.487, 7.368, 20.955], [3.766, 7.293, 17.886], [7.854, 3.203, 14.416], [2.073, 9.926, 19.114], [1.252, 8.949, 16.758], [5.796, 10.311, 18.878], [9.605, 9.69, 16.321], [2.358, 7.424, 16.757], [2.617, 0.461, 15.439]]}, "run_times": ["melt and quench of 2 cells with the learned potential PET-MAD, 64 runs (172 atoms): 2,144 to 6,633 s each on 4 vCPUs (AMD EPYC, Intel Xeon).", "r²SCAN relaxation, 127 runs (172 atoms): 118 to 975 s each on 16 vCPUs (AMD EPYC, Intel Xeon).", "HSE06 single point, 4 runs (172 atoms): 532 to 841 s each on 16 vCPUs (AMD EPYC)."]}